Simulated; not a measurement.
{"formula": "NdPO4", "space_group": "P2_1/c", "property": "relaxed structure and ground state", "method": {"name": "LDA", "program": "our DFT code", "in_general": "The crystal is relaxed with density functional theory in our DFT code, a plane-wave PAW code, using LDA, the local density approximation, with spin. DFT starts from a learned potential's guess (PET-MAD or PET-OMat) where that lies near the starting structure, and from the starting structure too where the guess goes far. A few collinear magnetic orders are tried wherever a moment survives, and the relaxation keeps the starting symmetry unless such an order lowers it. All this is at 0 K, for perfectly ordered crystals, without zero-point energy, spin–orbit coupling, a Hubbard U or long-range dispersion forces.", "caveats": ["Holding 4f in the core can leave false steps in formation energy against La and Lu, which keep it in the valence. We haven't measured them in LDA. A frozen 4f shell overstates the lanthanides' contraction. In our r²SCAN tests against measured cells, insulators' volumes were typically 2% too large with Pr or Nd and 1 to 2% too small with Dy to Tm, against 0.5% too large with Y, La or Lu.", "Its PAW files were made for PBE, and in tests two programs' LDA formation energies typically differed by 0.01 eV per atom, and by 0.02 in oxides.", "Our PAW files hold the 4f electrons of Nd in the core, as those of a trivalent ion, so its 4f moments and levels are left out unless a method treats that shell by name."]}, "notes": ["Nd is calculated as trivalent, with its 4f electrons held in the core, so their moment and levels are left out. Its PAW file is pslibrary's, regenerated by Quantum ESPRESSO 7.5's atomic code with an added f projector that was set by agreement with VASP.", "Holding 4f in the core can leave false steps in formation energy against La and Lu, which keep it in the valence. We haven't measured them in LDA. A frozen 4f shell overstates the lanthanides' contraction. In our r²SCAN tests against measured cells, insulators' volumes were typically 2% too large with Pr or Nd and 1 to 2% too small with Dy to Tm, against 0.5% too large with Y, La or Lu."], "values": {"volume_Å3_per_atom": 11.75, "density_g_per_cm3": 5.63, "formation_energy_eV_per_atom": -3.344, "band_gap_eV": 5.83, "least_direct_gap_eV": 5.91, "magnetic_order_without_4f_moments": "none"}, "structure": {"cell": {"a": 6.322, "b": 6.887, "c": 8.036, "beta": 126.27}, "sites": [["Nd", "4e", 0.1796, 0.1572, 0.2806], ["P", "4e", 0.311, 0.6628, 0.1972], ["O", "4e", 0.1151, 0.6659, 0.6179], ["O", "4e", 0.1918, 0.5033, 0.2516], ["O", "4e", 0.3368, 0.606, 0.025], ["O", "4e", 0.408, 0.2136, 0.1228]], "relaxed_in": "LDA", "starting_structure": "a measured one from the Crystallography Open Database", "before_relaxation": {"space_group": "P2_1/c", "cell": {"a": 6.405, "b": 6.95, "c": 8.123, "beta": 126.33}, "sites": [["Nd", "4e", 0.1823, 0.1581, 0.2818], ["P", "4e", 0.309, 0.6626, 0.1963], ["O", "4e", 0.1172, 0.6669, 0.6185], ["O", "4e", 0.1928, 0.5046, 0.2498], ["O", "4e", 0.3326, 0.604, 0.0253], ["O", "4e", 0.4122, 0.2153, 0.1249]]}}, "measured": ["Measured at an unlisted temperature: a = 6.405 Å, b = 6.950 Å, c = 8.123 Å and β = 126.33° (Ni et al., American Mineralogist 80, 21, 1995; COD 9001650). The relaxed volume is 3.2% smaller. In the measured cell, the relaxed fractional coordinates put every atom within 0.04 Å of its measured place."], "notes_on_the_results": {"notes": ["Relaxed NdPO₄: space group P2_1/c, 24 atoms in the primitive cell, 11.75 Å³ per atom, 5.63 g/cm³", "Neighbours: Nd has 9 O at 2.40 to 2.72 Å [1 more O at 3.14 Å]. P has 4 O (2 at 1.53, 1 at 1.54 and 1 at 1.55 Å). O1 has 1 P at 1.55 Å and 3 Nd (1 at 2.49, 1 at 2.58 and 1 at 2.72 Å). O2 has 1 P at 1.53 Å and 2 Nd at 2.40 and 2.45 Å. O3 has 1 P at 1.54 Å and 2 Nd at 2.41 and 2.50 Å. O4 has 1 P at 1.53 Å and 2 Nd at 2.40 and 2.45 Å. The shortest Nd–Nd distance is 3.99 Å.", "Formation energy: −3.344 eV per atom, from double hcp Nd (space group P6_3/mmc), black P (space group Cmce; measured enthalpies start from red P or else from white P, which lies higher) and O₂ molecules.", "Magnetism: no moments survive from a start with parallel spins. Nd's 4f moment is left out, since its 4f electrons are held in the core.", "Band gap (LDA): 5.83 eV, indirect, from the zone-boundary point k = (0.5, 0, 0) to Γ. The least direct gap is 5.91 eV, at Γ. Here k is in the reciprocal axes of the conventional cell."]}, "run_times": {"this_calculation": ["The learned potential PET-OMat, first guess at the structure, which DFT may not use (24 atoms): 10 s on 4 vCPUs (Intel Xeon).", "Our DFT code, LDA single point, 2 runs (24 atoms): 15 s (36 k-points, spin-polarised) and 19 s (144 k-points) on 4 vCPUs (AMD EPYC).", "Our DFT code, LDA relaxation (24 atoms, 36 k-points, 7 steps): 16 s on 16 vCPUs (AMD EPYC).", "Our DFT code, LDA single point with band energies (24 atoms, 36 k-points, bands at 98 k-points): 16 s on 16 vCPUs (Intel Xeon).", "Our DFT code, LDA single point with band energies (24 atoms, 36 k-points, bands at 16 k-points): 13 s on 4 vCPUs (AMD EPYC).", "Together these used 12 vCPU-minutes."]}}